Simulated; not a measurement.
{"series": "GaN with 4 Sc on cation sites, in a cell of 48 formula units, as a film", "what_changes": "the strain", "about": "These values are gathered from the members' own records, and the series may have further members that aren't given here. A pair of members is compared in the methods that have both. The methods disagree on it if two put it in opposite orders, each by more than any stated margin, and it's otherwise too close to tell if one is within that margin. Signs are counted likewise. A percentage is null where the mean size is within the margin. Agreement between methods doesn't show that they're right.", "quantities": [{"quantity": "the wurtzite phase's gap, in eV", "methods_and_checks": ["DFT, from structures that the learned potential PET-MAD proposed. Each semilocal functional has its own relaxations, and any other method is a single point on those of r²SCAN+rVV10. A film is a bulk cell, strained from its own composition's stress-free wurtzite phase. The gap counts a defect's level. The nearest checks against measurements follow. The HSE06 gap, against AlScN, AlBN, AlYN and ZnMgO films: 12% off on 13 values (mark 10%); the changes are 39% off; 7 of 8 go the right way. This missed our marks."], "members": [{"member": "-3%", "r²SCAN+rVV10": 2.64, "r²SCAN": 2.65, "PBEsol": 2.16, "LDA": 2.39, "HSE06": 3.54}, {"member": "-2%", "r²SCAN+rVV10": 2.65, "r²SCAN": 2.65, "PBEsol": 2.17, "LDA": 2.4, "HSE06": 3.54}, {"member": "-1%", "r²SCAN+rVV10": 2.63, "r²SCAN": 2.63, "PBEsol": 2.15, "LDA": 2.38, "HSE06": 3.51}, {"member": "0%", "r²SCAN+rVV10": 2.56, "r²SCAN": 2.56, "PBEsol": 2.1, "LDA": 2.34, "HSE06": 3.43}, {"member": "1%", "r²SCAN+rVV10": 2.41, "r²SCAN": 2.41, "PBEsol": 1.96, "LDA": 2.19, "HSE06": 3.28}, {"member": "2%", "r²SCAN+rVV10": 2.26, "r²SCAN": 2.26, "PBEsol": 1.81, "LDA": 2.04, "HSE06": 3.12}, {"member": "3%", "r²SCAN+rVV10": 2.12, "r²SCAN": 2.11, "PBEsol": 1.67, "LDA": 1.9, "HSE06": 2.97}], "agreement": {"margin": 0.03, "all methods": {"on_each_member's_sign": {"agree": 7, "disagree": 0}, "on_each_pair's_order": {"agree": 18, "disagree": 0, "too_close_to_tell": 3}}, "r²SCAN against r²SCAN+rVV10": {"on_each_member's_sign": {"agree": 7, "disagree": 0}, "on_each_pair's_order": {"agree": 18, "disagree": 0, "too_close_to_tell": 3}, "mean_difference": 0.0, "mean_absolute_difference_as_percent_of_the_mean_size": 0.1, "mean_absolute_difference_in_changes_between_members_as_percent_of_their_mean_size": 2.3}, "PBEsol against r²SCAN+rVV10": {"on_each_member's_sign": {"agree": 7, "disagree": 0}, "on_each_pair's_order": {"agree": 18, "disagree": 0, "too_close_to_tell": 3}, "mean_difference": -0.464, "mean_absolute_difference_as_percent_of_the_mean_size": 18.8, "mean_absolute_difference_in_changes_between_members_as_percent_of_their_mean_size": 7.0}, "LDA against r²SCAN+rVV10": {"on_each_member's_sign": {"agree": 7, "disagree": 0}, "on_each_pair's_order": {"agree": 18, "disagree": 0, "too_close_to_tell": 3}, "mean_difference": -0.233, "mean_absolute_difference_as_percent_of_the_mean_size": 9.4, "mean_absolute_difference_in_changes_between_members_as_percent_of_their_mean_size": 7.0}, "HSE06 against r²SCAN+rVV10": {"on_each_member's_sign": {"agree": 7, "disagree": 0}, "on_each_pair's_order": {"agree": 18, "disagree": 0, "too_close_to_tell": 3}, "mean_difference": 0.874, "mean_absolute_difference_as_percent_of_the_mean_size": 35.4, "mean_absolute_difference_in_changes_between_members_as_percent_of_their_mean_size": 8.6}}}, {"quantity": "the barrier to uniform reversal by the layered hexagonal structure, in meV per formula unit", "methods_and_checks": ["DFT, from structures that the learned potential PET-MAD proposed. Each semilocal functional has its own relaxations, and any other method is a single point on those of r²SCAN+rVV10. A film is a bulk cell, strained from its own composition's stress-free wurtzite phase. A barrier is its top over the starting state, so it leaves out the larger climb from any lower structure on the way. Barriers have no measured values. The nearest checks against measurements follow, for r²SCAN+rVV10. The steepest slope of a uniform reversal's energy against its polarisation, in stress-free cells, against alloy films' coercive fields: 4.0 times as large on 9 values (mark 50%). This missed our marks. In clamped AlScN it's 6 times. Films switch by nuclei and moving walls. That slope's relative changes, against those of coercive fields: the changes are 39% off; 12 of 14 go the right way. This met our marks."], "members": [{"member": "-3%", "r²SCAN+rVV10": 658.1, "r²SCAN": 630.7, "PBEsol": 619.1, "LDA": 656.8, "HSE06": 633.0}, {"member": "-2%", "r²SCAN+rVV10": 624.9, "r²SCAN": 603.8, "PBEsol": 591.1, "LDA": 623.2, "HSE06": 613.3}, {"member": "-1%", "r²SCAN+rVV10": 570.0, "r²SCAN": 557.5, "PBEsol": 541.6, "LDA": 569.9, "HSE06": 565.8}, {"member": "0%", "r²SCAN+rVV10": 514.4, "r²SCAN": 507.8, "PBEsol": 488.6, "LDA": 512.2, "HSE06": 515.0}, {"member": "1%", "r²SCAN+rVV10": 462.5, "r²SCAN": 460.5, "PBEsol": 438.9, "LDA": 458.6, "HSE06": 466.8}, {"member": "2%", "r²SCAN+rVV10": 414.0, "r²SCAN": 415.7, "PBEsol": 392.5, "LDA": 408.8, "HSE06": 421.5}, {"member": "3%", "r²SCAN+rVV10": 368.1, "r²SCAN": 372.7, "PBEsol": 348.8, "LDA": 362.1, "HSE06": 378.2}], "agreement": {"margin": 2.0, "all methods": {"on_each_member's_sign": {"agree": 7, "disagree": 0}, "on_each_pair's_order": {"agree": 21, "disagree": 0}}, "r²SCAN against r²SCAN+rVV10": {"on_each_member's_sign": {"agree": 7, "disagree": 0}, "on_each_pair's_order": {"agree": 21, "disagree": 0}, "mean_difference": -9.04, "mean_absolute_difference_as_percent_of_the_mean_size": 2.1, "mean_absolute_difference_in_changes_between_members_as_percent_of_their_mean_size": 10.9}, "PBEsol against r²SCAN+rVV10": {"on_each_member's_sign": {"agree": 7, "disagree": 0}, "on_each_pair's_order": {"agree": 21, "disagree": 0}, "mean_difference": -27.3, "mean_absolute_difference_as_percent_of_the_mean_size": 5.3, "mean_absolute_difference_in_changes_between_members_as_percent_of_their_mean_size": 6.3}, "LDA against r²SCAN+rVV10": {"on_each_member's_sign": {"agree": 7, "disagree": 0}, "on_each_pair's_order": {"agree": 21, "disagree": 0}, "mean_difference": -2.91, "mean_absolute_difference_as_percent_of_the_mean_size": 0.6, "mean_absolute_difference_in_changes_between_members_as_percent_of_their_mean_size": 2.0}, "HSE06 against r²SCAN+rVV10": {"on_each_member's_sign": {"agree": 7, "disagree": 0}, "on_each_pair's_order": {"agree": 21, "disagree": 0}, "mean_difference": -2.63, "mean_absolute_difference_as_percent_of_the_mean_size": 1.8, "mean_absolute_difference_in_changes_between_members_as_percent_of_their_mean_size": 10.9}}}, {"quantity": "the barrier on the lowest free path found, in meV per formula unit", "methods_and_checks": ["DFT, from structures that the learned potential PET-MAD proposed. Each semilocal functional has its own relaxations, and any other method is a single point on those of r²SCAN+rVV10. A film is a bulk cell, strained from its own composition's stress-free wurtzite phase. A barrier is its top over the starting state, so it leaves out the larger climb from any lower structure on the way. On a free path the rows of atoms needn't reverse in step, so its barrier depends on the cell's size. The main method is r²SCAN+rVV10. The other methods have only the saddle that is highest in the main one. Barriers have no measured values. The nearest checks against measurements follow, for r²SCAN+rVV10. The steepest slope of a uniform reversal's energy against its polarisation, in stress-free cells, against alloy films' coercive fields: 4.0 times as large on 9 values (mark 50%). This missed our marks. In clamped AlScN it's 6 times. Films switch by nuclei and moving walls. That slope's relative changes, against those of coercive fields: the changes are 39% off; 12 of 14 go the right way. This met our marks."], "members": [{"member": "-3%", "r²SCAN+rVV10": 123.2, "r²SCAN": 115.4, "PBEsol": 115.0, "LDA": 123.9, "HSE06": 111.6}, {"member": "-2%", "r²SCAN+rVV10": 119.9, "r²SCAN": 112.9, "PBEsol": 111.6, "LDA": 119.5, "HSE06": 110.2}, {"member": "-1%", "r²SCAN+rVV10": 114.5, "r²SCAN": 108.0, "PBEsol": 106.6, "LDA": 114.0, "HSE06": 105.5}, {"member": "0%", "r²SCAN+rVV10": 109.8, "r²SCAN": 103.5, "PBEsol": 102.7, "LDA": 110.2, "HSE06": 100.9}, {"member": "1%", "r²SCAN+rVV10": 107.4, "r²SCAN": 101.7, "PBEsol": 100.6, "LDA": 107.4, "HSE06": 99.7}, {"member": "2%", "r²SCAN+rVV10": 101.1, "r²SCAN": 96.4, "PBEsol": 94.8, "LDA": 100.8, "HSE06": 95.1}, {"member": "3%", "r²SCAN+rVV10": 95.1, "r²SCAN": 90.7, "PBEsol": 89.0, "LDA": 94.6, "HSE06": 89.3}], "agreement": {"margin": 2.0, "all methods": {"on_each_member's_sign": {"agree": 7, "disagree": 0}, "on_each_pair's_order": {"agree": 19, "disagree": 0, "too_close_to_tell": 2}}, "r²SCAN against r²SCAN+rVV10": {"on_each_member's_sign": {"agree": 7, "disagree": 0}, "on_each_pair's_order": {"agree": 20, "disagree": 0, "too_close_to_tell": 1}, "mean_difference": -6.06, "mean_absolute_difference_as_percent_of_the_mean_size": 5.5, "mean_absolute_difference_in_changes_between_members_as_percent_of_their_mean_size": 12.1}, "PBEsol against r²SCAN+rVV10": {"on_each_member's_sign": {"agree": 7, "disagree": 0}, "on_each_pair's_order": {"agree": 21, "disagree": 0}, "mean_difference": -7.24, "mean_absolute_difference_as_percent_of_the_mean_size": 6.6, "mean_absolute_difference_in_changes_between_members_as_percent_of_their_mean_size": 8.9}, "LDA against r²SCAN+rVV10": {"on_each_member's_sign": {"agree": 7, "disagree": 0}, "on_each_pair's_order": {"agree": 21, "disagree": 0}, "mean_difference": -0.0857, "mean_absolute_difference_as_percent_of_the_mean_size": 0.4, "mean_absolute_difference_in_changes_between_members_as_percent_of_their_mean_size": 4.5}, "HSE06 against r²SCAN+rVV10": {"on_each_member's_sign": {"agree": 7, "disagree": 0}, "on_each_pair's_order": {"agree": 19, "disagree": 0, "too_close_to_tell": 2}, "mean_difference": -8.39, "mean_absolute_difference_as_percent_of_the_mean_size": 7.6, "mean_absolute_difference_in_changes_between_members_as_percent_of_their_mean_size": 20.2}}}, {"quantity": "the polarisation that reverses by the layered hexagonal structure, in μC/cm²", "methods_and_checks": ["DFT, from structures that the learned potential PET-MAD proposed. Each semilocal functional has its own relaxations, and any other method is a single point on those of r²SCAN+rVV10. A film is a bulk cell, strained from its own composition's stress-free wurtzite phase. The nearest checks against measurements follow, for r²SCAN+rVV10. The polarisation, against the remanent one of AlScN, AlBN, AlYN, AlGdN, GaScN and ZnMgO films: 7% off on 15 values (mark 10%); the changes are 37% off; 6 of 6 go the right way. This met our marks."], "members": [{"member": "-3%", "r²SCAN+rVV10": 143.7, "r²SCAN": 142.7, "PBEsol": 143.3, "LDA": 146.4}, {"member": "-2%", "r²SCAN+rVV10": 139.0, "r²SCAN": 138.2, "PBEsol": 138.7, "LDA": 141.7}, {"member": "-1%", "r²SCAN+rVV10": 134.6, "r²SCAN": 133.9, "PBEsol": 134.3, "LDA": 137.1}, {"member": "0%", "r²SCAN+rVV10": 130.4, "r²SCAN": 129.8, "PBEsol": 130.1, "LDA": 132.8}, {"member": "1%", "r²SCAN+rVV10": 126.3, "r²SCAN": 125.8, "PBEsol": 126.1, "LDA": 128.6}, {"member": "2%", "r²SCAN+rVV10": 122.4, "r²SCAN": 122.1, "PBEsol": 122.2, "LDA": 124.5}, {"member": "3%", "r²SCAN+rVV10": 118.6, "r²SCAN": 118.5, "PBEsol": 118.5, "LDA": 120.6}], "agreement": {"margin": 0.3, "all methods": {"on_each_member's_sign": {"agree": 7, "disagree": 0}, "on_each_pair's_order": {"agree": 21, "disagree": 0}}, "r²SCAN against r²SCAN+rVV10": {"on_each_member's_sign": {"agree": 7, "disagree": 0}, "on_each_pair's_order": {"agree": 21, "disagree": 0}, "mean_difference": -0.571, "mean_absolute_difference_as_percent_of_the_mean_size": 0.4, "mean_absolute_difference_in_changes_between_members_as_percent_of_their_mean_size": 3.3}, "PBEsol against r²SCAN+rVV10": {"on_each_member's_sign": {"agree": 7, "disagree": 0}, "on_each_pair's_order": {"agree": 21, "disagree": 0}, "mean_difference": -0.257, "mean_absolute_difference_as_percent_of_the_mean_size": 0.2, "mean_absolute_difference_in_changes_between_members_as_percent_of_their_mean_size": 1.0}, "LDA against r²SCAN+rVV10": {"on_each_member's_sign": {"agree": 7, "disagree": 0}, "on_each_pair's_order": {"agree": 21, "disagree": 0}, "mean_difference": 2.39, "mean_absolute_difference_as_percent_of_the_mean_size": 1.8, "mean_absolute_difference_in_changes_between_members_as_percent_of_their_mean_size": 3.0}}}]}